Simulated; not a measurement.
{"formula": "Nb3C2", "space_group": "Fddd", "property": "Bader charges", "method": {"name": "r²SCAN, with Bader's analysis of the density", "program": "our DFT code", "known_error": "In our tests on over 100 crystals, our DFT code's and VASP's mean charges of an element differed by 0.01 e in the median, and by about 0.3 e at most, in perchlorates, where our DFT code's match a calculation with all the electrons."}, "notes": ["A Bader charge is not an oxidation state: in a salt it's usually smaller, and in an alloy it also counts how the atoms share the space.", "Our own script averages the atoms' charges, and gives any maximum of the density on a bond between two like atoms of a non-metal or metalloid to those atoms.", "Electrons between the atoms, as in an electride, count as an atom's unless the density has a maximum there."], "caution": "The crystal's structure or ground state is in some doubt; see the notes after the results.", "structure": {"origin_choice": 2, "cell": {"a": 6.24, "b": 8.922, "c": 18.857}, "sites": [["Nb", "16e", 0.3701, 0.125, 0.125], ["Nb", "32h", 0.122, 0.3684, 0.2059], ["C", "16g", 0.125, 0.125, 0.0432], ["C", "16g", 0.125, 0.125, 0.374]], "relaxed_in": "r²SCAN", "starting_structure": "a calculated one from the Alexandria database"}, "values": {"mean_charges_e": {"Nb": 1.26, "C": -1.89}, "mean_basin_volumes_Å3": {"Nb": 14.3, "C": 11.4}}, "ground_state": {"method": "r²SCAN", "program": "our DFT code", "energy_above_hull_meV_per_atom": 19, "magnetic_order": "none"}, "notes_on_the_results": {"notes": ["The remaining notes are on the crystal's structure and ground state.", "Learned potentials relaxed some other structures of this formula and put them higher, and DFT didn't calculate them, so one may still be lower."]}, "run_times": {"this_property": ["Our DFT code, r²SCAN single point with Bader charges (20 atoms, 324 k-points): 20 s on 16 vCPUs (AMD EPYC)."]}}